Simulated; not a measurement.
{"formula": "LaIr2Si2", "space_group": "P4/nmm", "property": "phonon-limited electrical resistivity", "method": {"name": "Harmonic phonons and their coupling to the electrons by linear response in r²SCAN, without spin–orbit coupling, and then the Boltzmann equation, whose result our own script scales to the converged plasma energy", "program": "dft", "known_error": "In our tests it gave 0.35 to 1.6 times the measured resistivities of 37 compounds, and typically 0.85 times."}, "notes": ["The mesh of phonons stands for a supercell 12 Å wide. The electrons' smearing of 0.4 eV, with which the phonons were calculated, can hide a weak charge-density wave. For the sums over the Fermi surface, the phonons and their coupling were interpolated onto a much denser mesh.", "The resistivity that is given without an axis is the inverse of the conductivity's mean over directions, the mean free path is a mean too, and the plasma energy a root mean square.", "Spin–orbit coupling is left out, which may matter with Ir.", "In our tests on 20 superconductors, λ in r²SCAN was typically 1.5 times the value inferred from experiment.", "The remaining notes are on the crystal's structure and ground state.", "A real form can lie above another if it is made at high pressure or temperature. DFT can also misrank two forms, as r²SCAN puts rutile above anatase, and hcp Co above bcc."], "caution": "Some of these results are doubtful; see the notes after them.", "structure": {"origin_choice": 2, "cell": {"a": 4.202, "c": 9.97}, "sites": [["La", "2c", 0.25, 0.25, 0.2565], ["Ir", "2a", 0.75, 0.25, 0], ["Ir", "2c", 0.25, 0.25, 0.6263], ["Si", "2b", 0.75, 0.25, 0.5], ["Si", "2c", 0.25, 0.25, 0.873]], "relaxed_in": "r²SCAN", "starting_structure": "a calculated one from the Materials Project"}, "values": {"resistivity_300K_microohm_cm": 47, "resistivity_by_axis_300K_microohm_cm": {"a": 36, "c": 140}, "resistivity_rise_300K_percent_per_K": 0.36, "resistivity_77K_microohm_cm": 8.3, "resistivity_of_8nm_wire_along_best_of_three_axes_300K_microohm_cm": 46, "current_weighted_mean_free_path_300K_nm": 3.3, "drude_lifetime_300K_fs": 6.5, "electronic_thermal_conductivity_by_wiedemann_franz_300K_W_per_m_K": 15, "plasma_energy_eV": 4.0, "plasma_energy_by_axis_eV": {"a": 4.6, "c": 2.2}, "root_mean_square_fermi_speed_1e6_m_per_s": 0.45, "states_of_both_spins_at_fermi_level_per_eV_per_atom": 0.53, "electron_phonon_coupling_lambda": 0.62, "transport_electron_phonon_coupling": 0.66, "phonon_energy_below_which_half_of_the_transport_coupling_lies_meV": 12, "phonon_energy_below_which_half_of_the_resistivity_at_77K_lies_meV": 9.7}, "ground_state": {"method": "r²SCAN", "program": "dft", "energy_above_hull_meV_per_atom": 22, "magnetic_order": "none"}, "notes_on_the_results": {"notes": ["In μΩ cm, the resistivity is 1207 times the transport coupling, λ_tr, over the square of the plasma energy in eV, times 0.95 for how fully 300 K excites the phonons, and times 0.99 for the rest: the current favours the states that scatter least, and the bands change within kT of the Fermi level. The rise with temperature and the value at 77 K are by Ziman's formula, which at 77 K lay 10 to 80% above the full Boltzmann equation in our tests.", "The wire is a square one along a, the best of three directions at right angles, whose walls scatter every electron diffusely. Wires in other directions may differ: in our two tests on cubic metals, they gave up to 7% more in NiAl, and about twice as much in ReO₃.", "The mean free path isn't scaled to the converged plasma energy, and its convergence with the mesh for the Fermi surface wasn't checked. With an eighth of the points on the mesh for the Fermi surface, the resistivity comes out within 1%, and the wire's differs by under 1%. The full mesh's density of states is within 3% of the converged one. The phonons' own mesh wasn't refined. At q = (0, 0, 0.5), q = (0.5, 0, 0.5) and q = (0.5, 0.5, 0.5) in the reciprocal axes of the cell that is given, where a distortion would double the primitive cell, the phonons are merely interpolated, so an instability there could be missed.", "The remaining notes are on the crystal's structure and ground state.", "The crystal lies 22 meV per atom above another structure of this formula, a measured one (COD 1539359) in space group I4/mmm."]}, "run_times": {"this_property": ["r²SCAN single point, 2 runs (10 atoms): 7 s (64 k-points) and 15 s (486 k-points) on 4 vCPUs (Intel Xeon).", "r²SCAN relaxation (10 atoms, 256 k-points, 5 steps): 6 s on 16 vCPUs (AMD EPYC).", "r²SCAN DFPT electron–phonon coupling with its ground state, Boltzmann resistivity and Eliashberg equations (10 atoms, 216 k-points, 8-point q-mesh, 4,096-point fine k- and q-mesh): 36 min on 60 vCPUs (Intel Xeon).", "Together these used 36 vCPU-hours."]}}